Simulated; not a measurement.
{"formula": "C10H17NO5S", "space_group": "P-1", "property": "effective masses", "method": {"name": "r²SCAN+rVV10 without spin–orbit coupling or phonons, as the bare bands' conductivity masses, averaged over each edge's carriers at 300 K", "program": "The DFT code and BoltzTraP2 26.3.1"}, "notes": ["A carrier's mass is the harmonic mean over directions.", "The distance to the next band is the least at one k-point, among the states within 0.1 eV of the edge.", "A density-of-states mass gives the effective density of states at 300 K, and can lie under the conductivity mass where a band isn't parabolic.", "Values are capped at 50 mₑ. A heavier mass is only rough, and the interpolation's noise can make it far too light.", "Coordinates of k are in the reciprocal axes of the conventional cell.", "The remaining notes are on the crystal's structure and ground state.", "In a crystal of molecules, the gap in r²SCAN+rVV10 was typically 35 to 45% narrower than by G₀W₀ in our tests."], "values": {"electron_mass_mₑ": 16, "electron_masses_by_direction_mₑ": {"at 9° from c": 7.9, "at 18° from [11−1]": 27, "at 3° from [1−10]": 39}, "electron_density_of_states_mass_mₑ": 9.3, "effective_density_of_conduction_states_at_300_K_per_cm3": 7.2e+20, "conduction_bottom_at": "zone-boundary point k = (0, 0, 0.5)", "distance_to_the_next_conduction_band_eV": 0.03, "hole_mass_mₑ": 12, "hole_masses_by_direction_mₑ": {"at 5° from [1−10]": 5.3, "at 5° from c": 18, "at 22° from [110]": "over 50"}, "hole_density_of_states_mass_mₑ": 10, "effective_density_of_valence_states_at_300_K_per_cm3": 8e+20, "valence_top_at": "zone-boundary point k = (0, 0.5, 0.5)", "distance_to_the_next_valence_band_eV": 0.07}, "structure": {"cell": {"a": 7.513, "b": 8.604, "c": 9.879, "alpha": 76.01, "beta": 77.97, "gamma": 69.75}, "sites": [["C", "2i", -0.0008, 0.1143, 0.26], ["C", "2i", 0.1127, 0.7686, 0.8571], ["C", "2i", 0.1714, 0.9762, 0.2055], ["C", "2i", 0.2356, 0.739, 0.4291], ["C", "2i", 0.297, 0.8735, 0.3177], ["C", "2i", 0.3333, 0.4041, 0.1267], ["C", "2i", 0.3621, 0.4631, 0.2477], ["C", "2i", 0.401, 0.967, 0.3688], ["C", "2i", 0.4022, 0.6897, 0.3185], ["C", "2i", 0.4247, 0.0047, 0.7296], ["H", "2i", 0.0221, 0.7043, 0.9344], ["H", "2i", 0.0449, 0.1904, 0.3117], ["H", "2i", 0.0918, 0.9459, 0.6585], ["H", "2i", 0.1085, 0.7119, 0.4194], ["H", "2i", 0.1205, 0.8935, 0.1655], ["H", "2i", 0.1625, 0.8381, 0.9128], ["H", "2i", 0.2371, 0.6723, 0.8157], ["H", "2i", 0.2439, 0.5066, 0.0581], ["H", "2i", 0.2566, 0.0329, 0.1156], ["H", "2i", 0.2645, 0.7214, 0.5355], ["H", "2i", 0.2681, 0.3041, 0.1649], ["H", "2i", 0.3018, 0.0899, 0.387], ["H", "2i", 0.3938, 0.4107, 0.5411], ["H", "2i", 0.3915, 0.8995, 0.7097], ["H", "2i", 0.4472, 0.8992, 0.4705], ["H", "2i", 0.4403, 0.9827, 0.8408], ["H", "2i", 0.4716, 0.3548, 0.0642], ["O", "2i", 0.0583, 0.4311, 0.7049], ["O", "2i", 0.2518, 0.1468, 0.703], ["O", "2i", 0.2751, 0.2813, 0.8881], ["O", "2i", 0.3712, 0.6218, 0.211], ["O", "2i", 0.3815, 0.3785, 0.3648], ["N", "2i", 0.4072, 0.3856, 0.6462], ["S", "2i", 0.2364, 0.318, 0.7459]], "relaxed_in": "r²SCAN+rVV10", "starting_structure": "a measured one from the Crystallography Open Database"}, "ground_state": {"method": "r²SCAN+rVV10", "program": "dft", "energy_above_hull_meV_per_atom": 204, "magnetic_order": "none"}, "notes_on_the_results": {"notes": ["Holes, whose edge lies at the zone-boundary point k = (0, 0.5, 0.5): 5.31 mₑ at 5° from [1−10], 17.9 at 5° from c and 74 at 22° from [110], with a harmonic mean of 11.6. Their density-of-states mass, with all bands and valleys, is 10.0 mₑ. At the edge's own wavevector, the next band lies 0.17 eV lower. Among the states within 0.1 eV of the edge, that vertical distance falls to about 0.07 eV.", "The remaining notes are on the crystal's structure and ground state.", "Its volume ends 6% smaller than in the measured structure from which it began. The calculation leaves out thermal and zero-point expansion."], "on_the_method": {"known_error": "We have no test on crystals of molecules or on bands as narrow as its electrons' and holes', whose masses depend strongly on the functional, and whose real carriers often hop as small polarons."}}, "run_times": {"this_property": ["r²SCAN+rVV10 single point with band energies, 5 runs (68 atoms, 18 k-points): from 7 s (bands at 1 k-point) to 1.8 min (bands at 320 k-points) on 16 vCPUs, summing to 4.0 min.", "BoltzTraP2, band interpolation and Boltzmann transport (68 atoms, 4 bands, 314 irreducible k-points): 3 s on 4 vCPUs (AMD EPYC).", "Together these used 63 vCPU-minutes."]}}